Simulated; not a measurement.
{"formula": "CuCrSbO6", "space_group": "P4_2nm", "property": "lattice thermal conductivity", "of": {"temperature_K": 600}, "method": {"name": "the phonons' Boltzmann equation with three-phonon, four-phonon and isotope scattering but none by spins, and wave-like tunnelling between branches, on forces from r²SCAN+U", "program": "The DFT code, phono3py 4.13 and FourPhonon 1.3, with our own scripts for the force constants", "known_error": "In our test of r²SCAN near 300 K on 44 crystals that are bonded in three dimensions, it lay typically 13% above single crystals' measured values and 50% above polycrystals', and one in ten was off by a factor of 2. None of those was a metal or a magnet, or held hydrogen."}, "notes": ["The crystal is taken as perfectly ordered, and any mixing of its elements on one kind of site, as in a solid solution, would usually lower the conductivity, and greatly if their masses differ widely.", "The conductivity is a mean over directions, for the perfect lattice as it is at 0 K, whether or not that survives to this temperature.", "The forces are those of the ferrimagnetic state that was calculated, at 0 K. Heat that the spins carry is left out, and so is their scattering of phonons. That scattering would lower the lattice's part, above all where the spins are disordered. In our test at 300 K, MnF₂, MnO and MnTe, and NiO and Fe₂O₃ with a U, came out at 0.7 to 1.4 times their measured conductivities, but Cr₂O₃ at 3.4 times.", "The strongest bonds set the cubic forces' share, which says little of a loosely held atom.", "The carriers' medians are weighted by the heat that each mode carries, and that of the free path needn't be the product of the other two. These medians follow whichever modes still carry the heat, so more scattering can raise them.", "Branches are counted from the lowest at each wavevector.", "The phonons' mesh has 405 wavevectors, and a listed mode's share of the heat is that of all its equivalent wavevectors together. The modes nearest Γ also stand for the longer waves that the mesh misses, so their shares, and those of the lowest frequencies, depend on the mesh.", "Tunnelling between branches is in the conductivity, and is left out of the shares of the heat and of the medians.", "The heat capacity and the diffusivity too are the vibrations' alone.", "Wavevectors q are in the reciprocal axes of the conventional cell.", "The values leave out spin–orbit coupling.", "The remaining notes are on the crystal's structure and ground state.", "r²SCAN binds monovalent Cu in oxides too weakly against divalent Cu and the metal, by about 0.1 eV for each Cu atom in our test against measurement. So it makes Cu₂O unstable against CuO and Cu, though the real one is stable.", "r²SCAN+U can choose the wrong magnetic order, or give one to a crystal that really has none."], "caution": "Some of these results are doubtful; see the notes after them.", "values": {"conductivity_W_per_m_K": 6.6, "conductivity_by_axis_W_per_m_K": {"a": 6.3, "b": 6.3, "c": 7.1}, "isotopically_pure_conductivity_W_per_m_K": 6.6, "conductivity_in_100_nm_grains_W_per_m_K": 5.1, "frequency_below_which_heat_is_carried_in_100_nm_grains_cm-1": {"50%": 108, "90%": 273}, "percent_of_heat_by_the_lowest_three_branches_in_100_nm_grains": 61, "lattice_thermal_diffusivity_mm2_per_s": 1.8, "isochoric_heat_capacity_MJ_per_m3_K": 3.71, "heat_carriers": {"median_free_path_nm": 18, "median_speed_km_per_s": 3.8, "median_lifetime_ps": 4.2, "percent_of_heat_capacity_that_carries_half_the_heat": 0.96}, "frequency_below_which_heat_is_carried_cm-1": {"50%": 93, "90%": 242}, "percent_of_heat_by_frequency_cm-1": {"0 to 50": 15, "50 to 100": 40, "100 to 150": 24, "150 to 200": 8, "200 to 250": 3, "250 to 300": 4, "300 to 350": 2, "over 350": 4}, "percent_of_heat_by_branch": {"1": 27, "2": 19, "3": 22, "4": 4, "5": 9, "6": 3, "7 to 54": 16}, "modes_that_carry_the_most_heat": [{"branch": 3, "at": "q = (0, 0, 1/5)", "equivalent_wavevectors": 2, "frequency_cm-1": 62, "speed_km_per_s": 8.3, "lifetime_ps": 30, "percent_of_heat": 6.5}, {"branch": 3, "at": "q = (1/9, 0, 0)", "equivalent_wavevectors": 4, "frequency_cm-1": 55, "speed_km_per_s": 6.5, "lifetime_ps": 13, "percent_of_heat": 4.0}, {"branch": 1, "at": "q = (1/9, 0, 1/5)", "equivalent_wavevectors": 8, "frequency_cm-1": 43, "speed_km_per_s": 3.9, "lifetime_ps": 20, "percent_of_heat": 3.6}, {"branch": 3, "at": "q = (1/9, 0, 1/5)", "equivalent_wavevectors": 8, "frequency_cm-1": 81, "speed_km_per_s": 7.0, "lifetime_ps": 6.0, "percent_of_heat": 3.6}, {"branch": 1, "at": "q = (1/9, 0, 0)", "equivalent_wavevectors": 4, "frequency_cm-1": 31, "speed_km_per_s": 3.8, "lifetime_ps": 23, "percent_of_heat": 2.4}, {"branch": 1, "at": "q = (2/9, 1/9, 0)", "equivalent_wavevectors": 8, "frequency_cm-1": 65, "speed_km_per_s": 5.9, "lifetime_ps": 7.0, "percent_of_heat": 2.3}, {"branch": 2, "at": "q = (1/9, 0, 0)", "equivalent_wavevectors": 4, "frequency_cm-1": 47, "speed_km_per_s": 5.6, "lifetime_ps": 9.9, "percent_of_heat": 2.2}, {"branch": 2, "at": "q = (1/9, 0, 1/5)", "equivalent_wavevectors": 8, "frequency_cm-1": 55, "speed_km_per_s": 5.0, "lifetime_ps": 7.5, "percent_of_heat": 2.2}], "heat_capacity_weighted_anharmonic_linewidth_percent_of_frequency": 2.9, "cubic_forces_at_classical_thermal_displacements_percent_of_harmonic": 20, "four_phonon_percent_of_heat_carrying_phonons_scattering": 6, "tunnelling_percent_of_conductivity": 10}, "structure": {"cell": {"a": 4.512, "c": 9.05}, "sites": [["Cu", "2a", 0, 0, 0], ["Cr", "2a", 0, 0, 0.3329], ["Sb", "2a", 0, 0, 0.6655], ["O", "4c", 0.1919, 0.1919, 0.1708], ["O", "4c", 0.1937, 0.1937, 0.495], ["O", "4c", 0.2042, 0.2042, 0.8319]], "relaxed_in": "r²SCAN+U (U = 1 eV on Cr)", "starting_structure": "a calculated one from the Alexandria database"}, "ground_state": {"method": "r²SCAN+U", "program": "dft", "energy_above_hull_meV_per_atom": 55, "magnetic_order": "ferrimagnetic"}, "notes_on_the_results": {"notes": ["The force constants were fitted to the forces in 78 randomly displaced supercells, without the long-range forces of Born charges, which couldn't be calculated.", "The conductivity would be 6% higher without four-phonon scattering, and 1% higher in the relaxation-time approximation.", "Our own correction for the longest sound waves, which phono3py's mesh samples poorly, gives 12% of the conductivity.", "The grains' walls are taken to scatter every phonon. The conductivity in grains includes 0.67 W/(m K) of tunnelling, which was calculated again with the walls' scattering added to the modes' widths.", "Tunnelling isn't calculated again for the mean values without four-phonon scattering and with one isotope of each element, but is held at 0.67 W/(m K).", "By the fitted force constants, the lowest optical mode at Γ is 113 cm⁻¹, moving the atoms mostly perpendicular to c, with 71% of its kinetic energy on Sb; and the lowest mode of the waves that double the cell, at Z, is 63 cm⁻¹, moving the atoms mostly perpendicular to c, with 46% of its kinetic energy on Sb, 22% on O, 17% on Cu and 15% on Cr. A mode can be low because its atoms are heavy, so these shares needn't show which atom is held most loosely. But a separate calculation by frozen waves gave 49 cm⁻¹ for the lowest mode of the waves that double the cell. So at least one of the two calculations is off there, and the conductivity may be too.", "A separate calculation of its harmonic spectrum, by frozen waves, found no imaginary mode at its own wavevectors.", "The remaining notes are on the crystal's structure and ground state.", "The crystal has moments on Cu, which has no U, and in our tests on such compounds so narrow a gap in r²SCAN+U was typically a seventh of HSE06's."]}, "run_times": {"this_property": ["Drawing of randomly displaced supercells: 3 s on 4 vCPUs (AMD EPYC).", "r²SCAN+U single point, 23 runs (spin-polarised): from 7 s (72 atoms, 36 k-points) to 15 s (90 atoms, 4×4×4 k-mesh) on one H100 GPU, summing to 3.7 min.", "r²SCAN+U single point, 32 runs (spin-polarised): from 2.7 min (54 atoms, 36 k-points) to 21 min (72 atoms, 3×3×3 k-mesh) on 4 vCPUs, summing to 3.6 h.", "r²SCAN+U single point, 27 runs (spin-polarised): from 99 s to 4.5 min (both of those: 90 atoms, 24 k-points) on 16 vCPUs, summing to 68 min.", "PBEsol+U single point, 7 runs (18 atoms, spin-polarised): from 5 s (32 k-points, light settings) to 48 s (486 k-points) on 4 vCPUs, summing to 2.5 min.", "PBEsol+U search for the lowest filling of the orbitals, 2 runs (18 atoms, 16 k-points, spin-polarised, light settings): 7 to 45 s each on 4 vCPUs.", "PBEsol+U relaxation (18 atoms, 192 k-points, spin-polarised, 9 steps): 97 s on 4 vCPUs (Intel Xeon 6975P-C).", "PBEsol+U single point with band energies, 3 runs (18 atoms, 486 k-points, spin-polarised): from 76 s (bands at 33 k-points) to 3.1 min (bands at 12 k-points) on 4 vCPUs, summing to 6.4 min.", "phono3py and FourPhonon, phonon Boltzmann transport with three-phonon scattering and randomly sampled four-phonon processes, after a fit of force constants to given forces (18 atoms, 405 three-phonon q-points): 2.7 min on 16 vCPUs (AMD EPYC).", "Together these used 34 vCPU-hours and 3.7 min of an H100."]}}